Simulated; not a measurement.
{"formula": "Rb3AlO3", "space_group": "C2/m", "property": "band gap", "method": {"name": "HSE06, without phonons or spin–orbit coupling, but for the values that name the coupling", "program": "dft"}, "caution": "The crystal's structure or ground state is in some doubt; see the notes after the results.", "structure": {"cell": {"a": 7.27, "b": 11.414, "c": 6.773, "beta": 104.38}, "sites": [["Rb", "4g", 0, 0.1974, 0], ["Rb", "4h", 0, 0.268, 0.5], ["Rb", "4i", 0.3701, 0, 0.1528], ["Al", "4i", 0.1566, 0, 0.6457], ["O", "4i", 0.0979, 0, 0.3662], ["O", "8j", 0.226, 0.3735, 0.2387]], "relaxed_in": "r²SCAN", "starting_structure": "a calculated one from the Materials Project"}, "values": {"band_gap_eV": 4.29, "gap_type": "direct", "valence_top_at": "Γ", "conduction_bottom_at": "Γ", "least_direct_gap_eV": 4.29, "band_gap_with_spin_orbit_eV": 4.29}, "ground_state": {"method": "r²SCAN", "program": "dft", "energy_above_hull_meV_per_atom": 0, "band_gap_eV": 3.42, "magnetic_order": "none"}, "notes_on_the_results": {"notes": ["Spin–orbit coupling doesn't change the gap in r²SCAN on this structure, and so is taken not to change HSE06's.", "The remaining notes are on the crystal's structure and ground state.", "Learned potentials relaxed some other structures of this formula and put them higher, and DFT didn't calculate them, so one may still be lower."], "on_the_method": {"known_error": "In our tests on crystals other than halides to which it gave 4 to 6 eV, HSE06 missed 14 measured band gaps by 0.4 eV on average, nearly always too narrow, and 28 edges of absorption by as much, either way."}}, "run_times": {"this_property": ["HSE06 single point with band energies (14 atoms, 3×3×3 k-mesh, bands at 5 k-points): 13 s on 16 vCPUs (AMD EPYC).", "r²SCAN+SOC single point with band energies (14 atoms, 32 k-points, with a search for the band edges over many further k-points): 13 s on 16 vCPUs (AMD EPYC).", "Together these used 6.9 vCPU-minutes.", "Of these, the runs added for a study of the band edges with spin–orbit coupling (methods run: r²SCAN+SOC) used 3.5 vCPU-minutes.", "A calculation may also rest on runs that weren't added for it."]}}